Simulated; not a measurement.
{"formula": "SmTe", "space_group": "Fm-3m", "property": "the gap and the moments in HISS, a hybrid with two range separations", "method": {"name": "a middle-range hybrid, starting from the crystal as relaxed in r²SCAN+U (U = 5 eV on Sm)", "program": "dft", "run_in": "HISS", "in_general": "HISS has exact exchange only at middle range (Lucero et al., 2012). Spin–orbit coupling and zero-point motion are left out. Allowing for those, in our tests it usually beat HSE06 in main-group semiconductors above 1.5 eV (tetrahedral ones mostly within 0.3), copper and silver halides, and wide-gap ionic crystals, though there it stays too narrow. Narrower gaps were too wide, and transition-metal oxides' by up to 3 eV. The DFT code gives the levels and the moments, and our own scripts find the band edges among them.", "caveats": ["Spin–orbit coupling, which is left out, may narrow this gap. In our tests on 257 tellurides, pooled over methods from PBE and r²SCAN to hybrids and G₀W₀, it took 0.2 eV off the gap in the median, and up to 0.6.", "The authors of HISS fitted its three parameters partly to the band gaps of a small set of solids, and this crystal may have been among them.", "Its ground states have the 4f electrons of Sm in the valence, without multiplets, so a moment is a spin moment alone. The real Sm²⁺ ion has no moment in its ground state, since its orbital moment cancels its spin. So the magnetic order here isn't real, though in our tests with r²SCAN+U it moved the gap by 0.5 eV."]}, "notes": ["The DFT code calculated the crystal as relaxed in r²SCAN+U, with no atom moved and in its magnetic order, in HISS, which has exact exchange only at middle range, on PBE: at most 36%, where two electrons are 0.8 Å apart, and none where they meet or are far apart."], "structure": {"cell": {"a": 6.65}, "sites": [["Sm", "4a", 0, 0, 0], ["Te", "4b", 0.5, 0.5, 0.5]], "relaxed_in": "r²SCAN+U (U = 5 eV on Sm)", "starting_structure": "a measured one from the Crystallography Open Database"}, "values": {"band_gap_by_HISS_in_eV": 1.44, "excess_of_the_least_direct_gap_over_the_band_gap_by_HISS_in_eV": 0.33}, "notes_on_the_results": {"notes": ["Band gap (HISS): 1.44 eV, indirect. The least direct gap is 1.77 eV. That is in the zone of the magnetic cell, which is twice as large as the crystal's primitive cell and folds its bands. That is from a start with the d or f orbitals filled another way, which ends 720 meV per atom below the usual start, with no atom moved. Spin–orbit coupling, which is left out, may narrow this gap. In our tests on 257 tellurides, pooled over methods from PBE and r²SCAN to hybrids and G₀W₀, it took 0.2 eV off the gap in the median, and up to 0.6. r²SCAN+U's own gap is 1.04 eV, and its least direct gap is 1.49 eV.", "Moments in HISS: Sm 5.95 (5.95 before) μB, with a net moment of 0.00 μB per formula unit."]}, "run_times": {"this_calculation": ["HISS single point with band energies, 2 runs (4 atoms, 49 k-points, bands at 3 k-points, spin-polarised): 84 s to 5.0 min each on 16 vCPUs.", "PBEsol+U single point, 2 runs (4 atoms, 25 k-points, spin-polarised): 2 s each on 4 vCPUs (AMD EPYC).", "PBEsol+U search for the lowest filling of the orbitals (4 atoms, 25 k-points, spin-polarised, light settings): 6 s on 4 vCPUs (AMD EPYC).", "Together these used 1.7 vCPU-hours."]}}